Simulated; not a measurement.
{"formula": "Ca3WO6", "space_group": "R-3", "property": "refractive index and optical absorption", "method": {"name": "r²SCAN by independent particles, moved to HSE06's gap, without excitons, local fields, phonons or spin–orbit coupling", "program": "dft", "known_error": "In our tests on 54 crystals with direct gaps over 1.2 eV, it missed the refractive index measured below the gap by 3% on average, while Abbe numbers were about a quarter too high, and absorption near the edge was often only half the measured."}, "notes": ["If p, d or f levels of W form a band edge, spin–orbit coupling mixes them, which can brighten a weak or forbidden transition, though not one that parity forbids.", "The onsets share the error of HSE06's gap. In our tests on 35 oxides of early transition metals to which it gave over 4 eV, HSE06's gap was always wider than the measured one, mostly an edge of absorption, by 1.0 eV on average.", "Coordinates of k are in the reciprocal axes of the conventional cell.", "The remaining notes are on the crystal's structure and ground state.", "In a wide-gap oxide of Ti, V, Nb, Ta, Mo or W, the gap in r²SCAN is typically 0 to 15% below the measured edge of absorption, by our tests."], "caution": "Some of these results are doubtful; see the notes after them.", "structure": {"cell": {"a": 9.358, "c": 10.968}, "sites": [["Ca", "18f", 0.0415, 0.2697, 0.2057], ["W", "3a", 0, 0, 0], ["W", "3b", 0, 0, 0.5], ["O", "18f", 0.0261, 0.1773, 0.896], ["O", "18f", 0.0275, 0.1852, 0.4039]], "relaxed_in": "r²SCAN", "starting_structure": "a calculated one from the Alexandria database"}, "values": {"refractive_index_at_long_wavelengths": 1.95, "electronic_permittivity": 3.79, "refractive_index_at_589_nm": 1.99, "refractive_index_at_589_nm_by_polarisation": {"across c": 2.0, "along c": 1.98}, "birefringence_at_long_wavelengths": 0.021, "birefringence_at_589_nm": 0.022, "abbe_number": 28, "onset_of_direct_absorption_at_1_per_μm_eV": 5.03, "onset_above_band_gap_eV": 0.13, "onset_of_direct_absorption_at_10_per_μm_eV": 5.26, "direct_absorption_at_589_nm_per_μm": 0, "efficiency_of_an_ideal_solar_cell_0.5_μm_thick_by_direct_absorption_percent": 0.0}, "ground_state": {"method": "r²SCAN", "program": "dft", "energy_above_hull_meV_per_atom": 0, "magnetic_order": "none"}, "notes_on_the_results": {"notes": ["Every transition is moved up by 1.08 eV, which makes the least direct gap 4.90 eV, as in HSE06. That is also its band gap.", "The transition across r²SCAN's least direct gap, at the zone-boundary point k = (0.5, 0.5, 0), is forbidden or nearly so: its Kane energy 2|p|²/m is under 0.01 eV. The first transition at that point whose mean Kane energy is 1 eV or more lies 0.82 eV higher.", "The polarisations' onsets lie close together: their spread, from where one reaches 1 per μm to where all do, is 0.01 eV.", "Up to 12 eV, the mean ε₂, smoothed, has peaks of 8.0 at 6.1 eV, 2.8 at 7.4 eV, 4.6 at 10.3 eV and 5.5 at 11.6 eV.", "Spin–orbit coupling, which is left out, narrows the least direct gap by 0.07 eV, and may move the onsets by as much."]}, "run_times": {"this_property": ["HSE06 single point with band energies (20 atoms, 3×3×3 k-mesh, bands at 2 k-points): 20 s on 16 vCPUs (AMD EPYC).", "r²SCAN single point with independent-particle optics, 2 runs (20 atoms, 54 k-points): 19 s (1 k-point for the optics, 75 empty bands) and 6.5 min (100 empty bands) on 4 vCPUs (AMD EPYC).", "Together these used 33 vCPU-minutes."]}}